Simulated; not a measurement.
{"formula": "InPS4", "space_group": "I-4", "property": "relaxed structure and ground state", "method": {"name": "LDA", "program": "dft", "in_general": "The crystal is relaxed with density functional theory in a plane-wave PAW code, using LDA, the local density approximation, with spin. DFT starts from a learned potential's guess (PET-MAD or PET-OMat) where that lies near the starting structure, and from the starting structure too where the guess goes far. A few collinear magnetic orders are tried wherever a moment survives, and the relaxation keeps the starting symmetry unless such an order lowers it. All this is at 0 K, for perfectly ordered crystals, without zero-point energy, spin–orbit coupling, a Hubbard U or long-range dispersion forces.", "caveats": ["Its PAW files were made for PBE, and in tests two programs' LDA formation energies typically differed by 0.01 eV per atom, and by 0.02 in oxides."]}, "values": {"volume_Å3_per_atom": 22.58, "density_g_per_cm3": 3.36, "formation_energy_eV_per_atom": -0.389, "band_gap_eV": 2.14, "least_direct_gap_eV": 2.31, "magnetic_order": "none"}, "structure": {"cell": {"a": 5.514, "c": 8.915}, "sites": [["In", "2a", 0, 0, 0], ["P", "2c", 0, 0.5, 0.25], ["S", "8g", 0.191, 0.2504, 0.3715]], "relaxed_in": "LDA", "starting_structure": "a measured one from the Crystallography Open Database", "before_relaxation": {"space_group": "I-4", "cell": {"a": 5.623, "c": 9.058}, "sites": [["In", "2a", 0, 0, 0], ["P", "2c", 0, 0.5, 0.25], ["S", "8g", 0.1943, 0.2611, 0.3698]]}}, "measured": ["Measured at an unlisted temperature: a = 5.623 Å and c = 9.058 Å (Diehl and Carpentier, Acta Crystallographica B 34, 1097, 1978; COD 2106498). The relaxed volume is 5.4% smaller. In the measured cell, the relaxed fractional coordinates put every atom within 0.07 Å of its measured place."], "notes_on_the_results": {"notes": ["Relaxed InPS₄: space group I-4, 6 atoms in the primitive cell, 22.58 Å³ per atom, 3.36 g/cm³", "Neighbours: In has 4 S at 2.47 Å [InS₄ tetrahedron, angles 102 to 125°]. P has 4 S at 2.04 Å. S has 1 P at 2.04 Å and 1 In at 2.47 Å (P–S–In 103°).", "Formation energy: −0.389 eV per atom, from tetragonal In (space group I4/mmm), black P (space group Cmce; measured enthalpies start from red P or else from white P, which lies higher) and orthorhombic S₈ (space group Fddd).", "Magnetism: no moments survive from a start with parallel spins.", "Band gap (LDA): 2.14 eV, indirect, from the zone-boundary point k = (0.5, 0.5, 0) to Γ. The least direct gap is 2.31 eV, at the zone-boundary point k = (0.5, 0.5, 0). Here k is in the reciprocal axes of the conventional cell."]}, "run_times": {"this_calculation": ["LDA single point, 2 runs (6 atoms): 5 s (4×4×4 k-mesh, spin-polarised) and 6 s (300 k-points) on 4 vCPUs (AMD EPYC).", "LDA relaxation (6 atoms, 4×4×4 k-mesh, 7 steps): 8 s on 4 vCPUs (AMD EPYC).", "LDA single point with band energies, 2 runs (6 atoms, 4×4×4 k-mesh): 4 s (bands at 8 k-points) and 7 s (bands at 81 k-points) on 4 vCPUs (AMD EPYC).", "Together these used 2.0 vCPU-minutes."]}}